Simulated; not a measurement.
{"formula": "NiMn4O8", "space_group": "C2/m", "property": "magnetic ground state among collinear orders", "method": {"name": "r²SCAN+U (U = 2.4 eV on Ni and 1.7 eV on Mn)", "program": "dft", "known_error": "On oxides and halides with a U in our tests, it told rightly whether a magnet has a net moment or is an antiferromagnet in 158 of 184, missed measured ordered moments by 0.3 μB on average, and gave an order to 10 of 11 that really have none. Its competing phases and elements may have used any of our builds. Put on one zero, their energies agreed within 0.13 meV per atom in nine of ten, but about one magnetic run in fifty ended in another state."}, "notes": ["The moments are spins alone, and a site's is that within a sphere whose radius is about 0.4 of its atom's shortest bond.", "A label such as Mn1 counts that element's sites, in the structure's order.", "The polarisation is averaged over about 0.1 eV."], "caution": "Some of these results are doubtful; see the notes after them.", "structure": {"cell": {"a": 10.168, "b": 5.718, "c": 5.855, "beta": 123.65}, "sites": [["Ni", "2a", 0, 0, 0], ["Mn", "2b", 0, 0.5, 0], ["Mn", "2c", 0, 0, 0.5], ["Mn", "4e", 0.25, 0.25, 0], ["O", "4i", 0.2336, 0, 0.1954], ["O", "4i", 0.2468, 0, 0.778], ["O", "8j", 0.0259, 0.2536, 0.7897]], "relaxed_in": "r²SCAN+U (U = 2.4 eV on Ni and 1.7 eV on Mn)", "starting_structure": "a calculated one from the Materials Project"}, "values": {"magnetic_order": "ferrimagnetic", "kind_of_order_is_decided_in_this_method": false, "net_moment_μB_per_formula_unit": 4.0, "magnetisation_T": 0.33, "site_moments_μB": {"Ni": 1.45, "Mn1": 3.49, "Mn2": 3.96, "Mn3": -2.61}, "spin_polarisation_at_fermi_level_percent": 100, "whole_band_gap_of_the_insulating_spin_eV": 2.43, "list_of_orders": [{"order": "the ground state's order (spins opposed in none of the Mn1–Ni pairs at 2.86 Å, none of the Mn3–Mn3 pairs at 2.86 Å, all of the Mn3–Ni pairs at 2.93 Å, none of the Mn1–Mn2 pairs at 4.10 Å and none at 4.26 Å)", "energy_meV_per_magnetic_atom": -8.7}, {"order": "Mn opposed to Ni (spins opposed in all of the Mn1–Ni pairs at 2.86 Å, none of the Mn3–Mn3 pairs at 2.86 Å, all of the Mn3–Ni pairs at 2.93 Å, none of the Mn1–Mn2 pairs at 4.10 Å and none at 4.26 Å)", "energy_meV_per_magnetic_atom": -6.9}, {"order": "parallel spins", "energy_meV_per_magnetic_atom": 0}, {"order": "spins opposed in all of the Mn1–Ni pairs at 2.86 Å, none of the Mn3–Mn3 pairs at 2.86 Å, all of the Mn3–Ni pairs at 2.93 Å, all of the Mn1–Mn2 pairs at 4.10 Å and all at 4.26 Å", "energy_meV_per_magnetic_atom": 69}]}, "ground_state": {"method": "r²SCAN+U", "program": "dft", "energy_above_hull_meV_per_atom": 118}, "notes_on_the_results": {"notes": ["By their coarse meshes of k-points, the list's energies can be several meV off.", "Another structure of this formula, one from Alexandria in space group C2/m too but with its atoms arranged differently, lies 58 meV per atom below the crystal.", "The magnetic order is undecided, since the lowest states are too close to rank with confidence. One of them has a net moment of 12.8 μB per formula unit, and the values are for another. Spins are parallel out to 2.86 Å, and opposed in all of the Mn1–Mn3 pairs at 2.92 Å and in all of the Mn3–Ni pairs at 2.92 Å. The pairs that O bridges at over 140° are Mn–O–Mn at 4.09 Å (168°) and 4.23 Å (170°), all parallel.", "This is the lowest state found from 34 collinear starts. The list's distances and energies, per Ni or Mn atom, are from rougher runs with fewer k-points, on the structure relaxed from parallel spins. With the two compared states relaxed and with the full k-points, this state lies 11.3 meV per Ni or Mn atom below parallel spins. The list leaves out further states, from +0.8 up.", "The electrons with a U may settle in several states, and this is the lowest that a search found in this cell.", "It is a half-metal, with its gap in the minority spin.", "The crystal comes out as a metal with its U, which suits insulators: a U favours moments, and an order of charges or orbitals that would open a gap can be missed."]}}